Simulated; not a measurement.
{"formula": "Mg3In4Sn", "space_group": "C2/m", "property": "optical response and colour of a metal", "method": {"name": "r²SCAN", "program": "dft", "known_error": "In our tests on 21 metals, its reflectance near 633 nm missed the measured one by 4 percentage points in the median, but by 19 to 28 in copper, TiN and AuAl₂, and in an earlier test by 38 in VN."}, "notes": ["The spectrum is that of independent particles, without local fields or spin–orbit coupling. The free electrons' damping isn't calculated, but taken as 0.1 eV. The transitions between bands are smeared by 0.1 eV, and their lifetimes, which would smooth peaks and dips, are left out.", "A reflectance is a flat surface's at normal incidence, and the colour is that of its mirror reflection in daylight. They and ε are means over polarisations. The film is free-standing and has that mean ε, and the sunlight is AM1.5G. The sphere is far smaller than the wavelength, and a value for a range is a mean over photon energy.", "The lowest plasmon is taken as the first energy at which ε₁ rises through zero with an ε₂ under 2, or under 5 if that zero is sharp. The strongest peak of energy loss can lie far higher. Over 8 eV ε₁ often grazes zero, so the plasmon can be many eV wide, and another zero could have counted. Its energy hasn't been tested against measurement."], "values": {"unscreened_plasma_energy_of_free_electrons_eV": 7.86, "least_unscreened_plasma_energy_over_polarisations_eV": 6.73, "polarisation_of_plasmon_and_onset": "in the direction in which the crystal conducts best", "lowest_plasmon_eV": 11.71, "interband_onset_eV": null, "reflectance_percent": {"450 nm": 86, "550 nm": 86, "633 nm": 86, "650 nm": 86}, "permittivity_at_633_nm": {"ε1": -38, "ε2": 22}, "interband_ε2": {"0.5 eV": 154, "0.75 eV": 86, "1 eV": 51, "1.25 eV": 46, "1.5 eV": 40, "2 eV": 20, "3 eV": 6.3, "5 eV": 1.3}, "plasmonic_quality_−ε1/ε2_at_633_nm": 1.7, "colour_CIELAB": {"L*": 94, "a*": 0, "b*": 0, "C*": 0}, "sunlight_absorbed_by_an_opaque_piece_percent": 14, "daylight_through_a_10_nm_film_percent": 14, "width_of_hyperbolic_range_eV": 0.0, "absorption_of_a_small_sphere_in_water_um2_per_um3": {"400 to 700 nm": 5.0, "700 to 1350 nm": 1.5}, "mean_interband_ε2_from_800_to_2500_nm": 67}, "structure": {"cell": {"a": 21.103, "b": 3.324, "c": 5.431, "beta": 92.8}, "sites": [["Mg", "2a", 0, 0, 0], ["Mg", "4i", 0.1245, 0, 0.3965], ["In", "4i", 0.251, 0, 0.7458], ["In", "4i", 0.3764, 0, 0.0999], ["Sn", "2d", 0, 0.5, 0.5]], "relaxed_in": "r²SCAN", "starting_structure": "a calculated one from the Alexandria database"}, "ground_state": {"method": "r²SCAN", "program": "dft", "energy_above_hull_meV_per_atom": 63, "magnetic_order": "none"}, "notes_on_the_results": {"notes": ["The free electrons' plasma energy is 7.86 eV (8.4 at 46° from c, 8.3 along b and 6.7 at 43° from a). The plasmon is given for light polarised in the direction in which the crystal conducts best. With the transitions between bands, the lowest plasmon lies at 11.71 eV, where that polarisation's ε₁ rises through zero and ε₂, with the free electrons' part, is 0.09.", "For light polarised in the direction in which the crystal conducts best, the ε₂ of the transitions between bands is already over 1 at 0.3 eV, the lowest energy that is looked at, so no onset is given. A clear window, in which it stays under 1 just above the plasmon, is looked for only where the plasmon lies under 5 eV.", "At 633 nm, depending on the polarisation, the reflectance runs from 81 to 89%, a contrast of 8 points.", "The absorption of a small sphere of it in water has no strong, clear peak between 0.5 and 5 eV, but rises to 86 μm² per μm³ by 5 eV. The sphere's plasmon needs ε₁ near −3.5 and a small ε₂."]}, "run_times": {"this_property": ["r²SCAN single point with independent-particle optics (8 atoms, 320 k-points, 80-point k-mesh for the optics, 105 bands, k·p interpolation between the k-points): 93 s on 4 vCPUs (AMD EPYC)."]}}